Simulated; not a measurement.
{"formula": "AgHg2InS4", "space_group": "I-42m", "property": "Bader charges", "method": {"name": "r²SCAN+rVV10, with Bader's analysis of the density", "program": "our DFT code", "known_error": "In our tests on over 100 crystals, our DFT code's and VASP's mean charges of an element differed by 0.01 e in the median, and by about 0.3 e at most, in perchlorates, where our DFT code's match a calculation with all the electrons."}, "notes": ["A Bader charge is not an oxidation state: in a salt it's usually smaller, and in an alloy it also counts how the atoms share the space.", "Our own script averages the atoms' charges, and gives any maximum of the density on a bond between two like atoms of a non-metal or metalloid to those atoms.", "The values leave out spin–orbit coupling.", "The remaining notes are on the crystal's structure and ground state.", "The ground state's two gaps alone don't show whether spin–orbit coupling has inverted the bands.", "r²SCAN+rVV10 puts Cu's and Ag's filled d levels too high, so such a compound's gap is typically 0.6 to 1.1 eV too narrow, and can close."], "values": {"mean_charges_e": {"Ag": 0.43, "Hg": 0.59, "In": 1.34, "S": -0.74}, "mean_basin_volumes_Å3": {"Ag": 22.4, "Hg": 25.0, "In": 19.1, "S": 26.9}}, "structure": {"cell": {"a": 5.883, "c": 11.514}, "sites": [["Ag", "2a", 0, 0, 0], ["Hg", "4d", 0, 0.5, 0.25], ["In", "2b", 0, 0, 0.5], ["S", "8i", 0.2457, 0.2457, 0.3789]], "relaxed_in": "r²SCAN+rVV10", "starting_structure": "a calculated one from the Alexandria database"}, "ground_state": {"method": "r²SCAN+rVV10", "program": "our DFT code", "energy_above_hull_meV_per_atom": 23, "magnetic_order": "none"}, "run_times": {"this_property": ["Our DFT code, r²SCAN+rVV10 single point with Bader charges (8 atoms, 200 k-points): 12 s on 4 vCPUs (AMD EPYC)."]}}